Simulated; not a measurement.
{"material": "amorphous Bi₆₁Ta₃₉ oxide", "nominal_atomic_percent": {"Bi": 21.11, "O": 65.4, "Ta": 13.49}, "how_its_cells_were_made": "The learned potential PET-MAD-S 1.6 cooled 6 melts of about 99 atoms (starting temperature 4200 to 4500 K) at 92 to 98 K/ps, with its pressure corrected to DFT's, to 45% of their starting temperature, and then to 300 K in a few ps. VASP, in r²SCAN+rVV10 without spin, then relaxed each glass's atoms and volume at 0 K. Springs kept the hot anions from pairing. So fast a quench leaves more disorder than a real glass has, and the composition may really crystallise or unmix.", "cell": "Number 3 of 6. One cell's values scatter about the glass's.", "atoms_in_the_cell": {"Bi": 20, "O": 65, "Ta": 14}, "structure": {"method": "A learned potential's quench, last relaxed in r²SCAN+rVV10 by our DFT code.", "cubic_cell_side_angstrom": 11.586, "positions_angstrom": {"Bi": [[1.57, 3.55, 6.24], [0.57, 9.36, 11.33], [6.5, 4.46, 6.26], [0.9, 4.85, 11.15], [1.75, 8.9, 4.0], [6.18, 9.88, 1.91], [9.87, 5.02, 5.09], [2.97, 0.32, 3.11], [3.51, 6.66, 6.05], [6.16, 5.66, 10.21], [7.8, 2.03, 4.18], [10.05, 6.58, 8.33], [6.26, 0.16, 9.03], [9.69, 2.62, 7.89], [6.92, 6.38, 3.34], [9.54, 8.6, 5.26], [5.28, 9.68, 5.18], [3.79, 9.23, 10.39], [9.75, 7.09, 1.32], [4.28, 4.06, 3.61]], "O": [[6.17, 1.32, 5.83], [3.88, 3.47, 5.71], [4.61, 10.47, 3.26], [5.03, 7.99, 6.81], [7.96, 8.62, 0.74], [0.09, 6.01, 1.27], [10.12, 0.02, 6.74], [2.39, 2.92, 10.92], [6.56, 8.47, 3.52], [7.88, 5.81, 5.41], [9.6, 8.92, 9.74], [2.49, 7.54, 2.36], [0.59, 4.13, 3.3], [9.29, 11.07, 11.32], [1.99, 1.53, 5.67], [8.5, 3.14, 5.8], [6.95, 8.18, 9.83], [1.19, 10.73, 6.76], [9.19, 6.82, 3.32], [6.3, 6.27, 8.18], [5.11, 5.95, 1.81], [3.78, 0.68, 1.23], [8.1, 10.6, 8.72], [11.46, 2.17, 6.79], [4.24, 1.74, 3.88], [5.23, 5.73, 4.93], [7.88, 8.49, 6.77], [0.23, 10.11, 9.14], [2.7, 8.88, 8.56], [2.22, 3.56, 8.26], [8.6, 5.38, 0.75], [11.35, 1.18, 3.95], [0.1, 9.91, 1.91], [0.44, 7.26, 8.52], [11.12, 3.5, 0.72], [8.95, 10.56, 3.11], [10.15, 0.65, 9.22], [10.5, 5.57, 10.38], [4.27, 1.77, 7.79], [0.48, 0.79, 11.12], [3.69, 0.98, 10.13], [10.56, 2.96, 9.94], [1.57, 8.09, 6.03], [2.54, 5.3, 1.26], [8.71, 2.36, 11.57], [10.44, 0.99, 1.57], [11.36, 10.41, 4.59], [4.95, 3.93, 9.64], [4.7, 8.63, 1.02], [1.48, 1.76, 1.79], [2.27, 10.62, 11.34], [10.35, 4.62, 7.33], [8.07, 4.34, 9.6], [6.47, 3.66, 4.09], [0.35, 7.26, 3.71], [4.28, 6.71, 10.69], [2.58, 5.52, 4.26], [6.51, 10.73, 10.87], [3.77, 8.23, 4.65], [5.55, 10.0, 8.19], [10.58, 9.12, 7.14], [3.81, 11.22, 5.71], [9.58, 3.09, 3.15], [10.33, 6.86, 6.07], [2.24, 8.0, 11.31]], "Ta": [[3.77, 6.9, 0.96], [11.29, 2.66, 2.46], [9.24, 4.14, 10.99], [10.2, 1.2, 11.1], [2.34, 1.08, 0.05], [0.22, 0.41, 5.85], [1.08, 8.88, 7.7], [4.32, 1.43, 5.89], [1.35, 5.94, 2.81], [8.1, 9.59, 10.75], [6.5, 8.25, 7.95], [10.03, 10.48, 8.42], [10.63, 11.11, 2.88], [3.56, 2.76, 9.3]]}}, "density": {"method": "The volume that VASP's r²SCAN+rVV10 gave after the learned potential's quench.", "known_error": "It was 4% from the measured density (root mean square) in 45 oxide glasses and dense films.", "g_per_cm3": 8.28}, "thermal_conductivity": {"method": "Calculated by the harmonic theory of Allen and Feldman, in r²SCAN+rVV10 without spin, by our plane-wave PAW DFT code. That relaxed the cell's atoms again at its volume, to 0.003 eV/Å, and found its force constants by perturbation theory, at 500 eV and Γ. They were interpolated to 4×4×4 wavevectors, with the long-ranged forces of the Born charges. A mode's diffusivity sums its couplings to the others by the heat flux, and we gave that sum's delta function a Gaussian's standard deviation of 0.91 meV, which is four spacings of the lower half of the modes. The modes have Bose–Einstein statistics, and the structure is frozen at every temperature. Anharmonicity, the long free paths of sound waves, any electrons' heat and a film's interfaces are left out.", "known_error": "It usually reads low, and it failed its check on films. For about 55 bulk oxide glasses at room temperature, it gave a median 0.8 of the measured value, and 0.65 to 1.1 for eight in ten. About a quarter of those were measured as diffusivities, which we multiplied by our own heat capacities. For 19 oxide and nitride films the median was 0.8 too, but that range was 0.5 to 1.6, and it predicted the changes between one laboratory's films no better than assuming none. In–Zn and In–Ga–Zn oxides read 0.45 to 0.75, and no oxide of Hf or Zr could be checked. Other temperatures are nearly unchecked, and the cold values can be much lower still, as Si₃N₄'s was at 100 K.", "at_300_k_w_per_m_k": 0.548, "along_x_y_and_z_at_300_k_w_per_m_k": [0.547, 0.523, 0.575], "by_temperature_w_per_m_k": {"100 K": 0.288, "150 K": 0.385, "200 K": 0.458, "250 K": 0.511, "300 K": 0.548, "400 K": 0.596, "500 K": 0.622, "600 K": 0.638}}, "dielectric_response": {"method": "Perturbation theory in r²SCAN+rVV10 by our DFT code, on a shifted 2×2×2 mesh, with the ions' part from the harmonic modes at Γ. One soft mode can dominate that part in a cell.", "known_error": "These weren't themselves checked against measurements. In 356 oxide cells both constants were a median 2% above those of a method in VASP, whose static constant erred by about 25% against measured oxides. That one was 1.6 to 1.8 times too high for five of nine films with much La or Zr, and only 0.4 to 0.6 of the four highest measured constants, those of Nb₂O₅, SrTa₂O₆, LaLuO₃ and a bismuth borate.", "electronic_dielectric_constant": 4.79, "static_dielectric_constant": 29.2, "mean_born_charges_e": {"Bi": 4.19, "O": -2.58, "Ta": 6.0}}, "run_times": ["r²SCAN+rVV10 relaxation, perturbation theory with a field and Allen–Feldman sums in our DFT code (99 atoms): 688 s on 16 vCPUs (AMD EPYC)."]}